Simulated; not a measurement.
{"formula": "Ni13As2", "space_group": "P-1", "property": "electric field gradients and quadrupole couplings", "method": {"name": "r²SCAN", "program": "our DFT code", "known_error": "In our tests on 74 crystals, none a known magnet or with a U, 83 quadrupole couplings lay typically 10% from the measured ones, but small ones can be far off, and in four salts with nearly degenerate d orbitals Fe's Mössbauer splittings were mostly 1.6 to 3 times too large."}, "notes": ["The gradients are for atoms at rest. Vzz is the tensor's principal value of largest size. A coupling is the size of eQVzz/h, for the isotope's tabulated quadrupole moment Q (Stone, IAEA, INDC(NDS)-0833, 2021). A site's number counts its element's sites in the structure's order.", "The gradients are those of the magnetic state, whose order, uneven filling of the orbitals or slight distortion can give a site a gradient or an asymmetry that the structure's symmetry forbids. Where it makes a site's atoms differ, the largest is given. An NQR line leaves out the hyperfine field of that order, which would split it.", "The remaining notes are on the crystal's structure and ground state.", "r²SCAN can give a metal moments that are too large, or that the real one lacks, and can choose the wrong order."], "caution": "Some of these results are doubtful; see the notes after them.", "values": {"sites": {"Ni1": {"Vzz_1e21_V_per_m2": -2.63, "asymmetry": 0.8, "isotope": "61Ni", "quadrupole_coupling_size_MHz": 10.3, "highest_NQR_line_MHz": 5.68}, "Ni2": {"Vzz_1e21_V_per_m2": -2.08, "asymmetry": 0.64, "isotope": "61Ni", "quadrupole_coupling_size_MHz": 8.13, "highest_NQR_line_MHz": 4.34}, "Ni3": {"Vzz_1e21_V_per_m2": 0.83, "asymmetry": 0.78, "isotope": "61Ni", "quadrupole_coupling_size_MHz": 3.24, "highest_NQR_line_MHz": 1.77}, "Ni4": {"Vzz_1e21_V_per_m2": 2.04, "asymmetry": 0.58, "isotope": "61Ni", "quadrupole_coupling_size_MHz": 8.01, "highest_NQR_line_MHz": 4.22}, "Ni5": {"Vzz_1e21_V_per_m2": -1.28, "asymmetry": 0.72, "isotope": "61Ni", "quadrupole_coupling_size_MHz": 5.02, "highest_NQR_line_MHz": 2.72}, "Ni6": {"Vzz_1e21_V_per_m2": 2.32, "asymmetry": 0.42, "isotope": "61Ni", "quadrupole_coupling_size_MHz": 9.1, "highest_NQR_line_MHz": 4.69}, "Ni7": {"Vzz_1e21_V_per_m2": 1.53, "asymmetry": 0.77, "isotope": "61Ni", "quadrupole_coupling_size_MHz": 5.98, "highest_NQR_line_MHz": 3.27}, "As": {"Vzz_1e21_V_per_m2": -2.89, "asymmetry": 0.6, "Vzz_axis": "at 60° to its shortest bond (to Ni)", "isotope": "75As", "quadrupole_coupling_size_MHz": 21.7, "highest_NQR_line_MHz": 11.5}}}, "structure": {"cell": {"a": 4.291, "b": 6.146, "c": 6.66, "alpha": 70.57, "beta": 83.71, "gamma": 88.85}, "sites": [["Ni", "1a", 0, 0, 0], ["Ni", "2i", 0.142, 0.2666, 0.1995], ["Ni", "2i", 0.2027, 0.4081, 0.8079], ["Ni", "2i", 0.2719, 0.5302, 0.3952], ["Ni", "2i", 0.3353, 0.667, 0.998], ["Ni", "2i", 0.376, 0.8053, 0.6007], ["Ni", "2i", 0.4652, 0.9342, 0.196], ["As", "2i", 0.0814, 0.1571, 0.6156]], "relaxed_in": "r²SCAN", "starting_structure": "a calculated one from the Alexandria database"}, "ground_state": {"method": "r²SCAN", "program": "our DFT code", "energy_above_hull_meV_per_atom": 73, "magnetic_order": "ferromagnetic"}, "notes_on_the_results": {"notes": ["By Löwdin's projections, As's p orbital along the axis of Vzz holds 1.30 electrons, and the two across it 1.26 each on average. These counts move charge from anions to cations, so they compare only between sites with like neighbours, and to about 0.03 electron. In our tests an imbalance of under 0.2 electron followed the gradient poorly.", "The gradient at Ni1, Ni2, Ni3, Ni4, Ni5, Ni6 and Ni7 is less sure than the known error says. In our repeats of gradients over 0.3 × 10²¹ V/m² that passed our other checks, our DFT code's and VASP's sizes differed by over a quarter at 17 of 48 sites of Ni and 12 of 44 of Ir, against 4% of all others.", "At Ni1, Ni2, Ni3, Ni4, Ni5, Ni6 and Ni7, a coarser mesh of k-points may change the gradient by up to a quarter, or by 0.04 × 10²¹ V/m² where it is small."]}, "run_times": {"this_property": ["Our DFT code, r²SCAN single point with electric field gradients, 2 runs (15 atoms, spin-polarised): 4.4 min (560 k-points) and 11 min (1,260 k-points) on 16 vCPUs (Intel Xeon).", "Our DFT code, r²SCAN single point (15 atoms, 560 k-points, spin-polarised): 5.6 min on 16 vCPUs (Intel Xeon).", "Together these used 5.7 vCPU-hours."]}}